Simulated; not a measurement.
{"formula": "MgMn3I8", "space_group": "R-3m", "property": "orbital make-up of the electronic states", "method": {"name": "r²SCAN+U+rVV10 (U = 1.7 eV on Mn), with Löwdin's projections of the states", "program": "our DFT code", "known_error": "In our tests on eleven compounds of Cr to Ni, VASP's U, which acts on other orbitals than our DFT code's, gave the d states 1 to 9 points more of the valence edge, in one made the lowest empty state another band's, and moved the d states' centre up by up to 0.4 eV and the anion's p down by up to 0.6 in the five where those were compared, while another choice of orbitals often changes a share by 10 to 60% of itself."}, "notes": ["Our DFT code projects the states on free atoms' orbitals, made orthogonal by Löwdin's method, and our own script averages over energy, so counts and shares are approximate.", "A shell's centre is the mean energy of the middle 80% of its filled states, over all its element's atoms, and its marks are the means around their 10% and 90% points. Its count includes its share of the bonds, so a formally empty shell has one too.", "Energies are from the valence-band top, and states are counted down to −12 eV, or −17 for I 5p. A shell may have gaps between its marks, so its centre is a mean and needn't be a level. Weight in a distant band can pull a mark far out, and the centre too.", "The U lowers the filled states of the shell that it acts on and raises the empty ones, so these figures depend on its size.", "The shares of the highest filled and the lowest empty state are means over any states that are degenerate with them. Those within 0.3 eV can differ, since a flatter band nearby can outweigh that state.", "The rest of the states lies in shells that aren't named, such as most elements' outer s, or in no orbital, as between the atoms. Most metals' empty p shells aren't projected on, so their neighbours' counts and shares take in part of that weight.", "These states are calculated without spin–orbit coupling, which would split I 5p.", "The remaining notes are on the crystal's structure and ground state.", "In our tests on five chlorides and bromides, the gap in r²SCAN with a U was up to 1.5 eV too narrow.", "With spin–orbit coupling a gap in r²SCAN+U+rVV10 is usually too narrow, so it needn't be nearer the real one than the gap without.", "r²SCAN+U+rVV10 can choose the wrong magnetic order, or give one to a crystal that really has none."], "caution": "The crystal's structure or ground state is in some doubt; see the notes after the results.", "structure": {"cell": {"a": 8.292, "c": 20.612}, "sites": [["Mg", "3a", 0, 0, 0], ["Mn", "9e", 0.5, 0, 0], ["I", "6c", 0, 0, 0.2525], ["I", "18h", 0.1666, 0.8334, 0.5857]], "relaxed_in": "r²SCAN+U+rVV10 (U = 1.7 eV on Mn)", "starting_structure": "a calculated one from the Alexandria database"}, "values": {"filled_shells": {"Mn 3d": {"electrons_per_atom": 5.3, "centre_eV": -3.86, "lower_mark_eV": -4.4, "upper_mark_eV": -1.9}, "I 5p": {"electrons_per_atom": 5.5, "centre_eV": -1.94, "lower_mark_eV": -3.7, "upper_mark_eV": -0.5}}, "shares_within_0.3_eV_of_the_valence_band_top_percent": {"I 5p": 87, "Mn 3d": 12, "the rest": 1}, "shares_within_0.3_eV_of_the_conduction_band_bottom_percent": {"Mn 3d": 82, "I 5p": 1, "the rest": 17}, "shares_of_the_highest_filled_state_percent": {"I 5p": 87, "Mn 3d": 12, "the rest": 1}, "shares_of_the_lowest_empty_state_percent": {"Mn 3d": 70, "I 5p": 1, "the rest": 29}}, "ground_state": {"method": "r²SCAN+U+rVV10", "program": "our DFT code", "energy_above_hull_meV_per_atom": 0, "magnetic_order": "antiferromagnetic"}, "notes_on_the_results": {"notes": ["The remaining notes are on the crystal's structure and ground state.", "The crystal's relaxation began in space group C2/m with 12 atoms in the primitive cell, and ended within 0.03 Å of the higher symmetry of space group R-3m.", "The ground state's band edges weren't searched for again with spin–orbit coupling, so its gap with that may be too wide."]}, "run_times": {"this_property": ["Our DFT code, r²SCAN+U+rVV10 single point with density of states (24 atoms, 48 k-points, 256-point k-mesh for the density of states, spin-polarised): 3.8 min on 16 vCPUs (Intel Xeon)."]}}